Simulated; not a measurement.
{"formula": "Mn2FeCo2IrAl2", "space_group": "P-4m2", "property": "magnetocrystalline anisotropy and orbital moments", "method": {"name": "r²SCAN with spin–orbit coupling, in the projected form, by second variation, summed by tetrahedra, without the spins' canting", "program": "dft", "known_error": "On 20 ferromagnetic metals in our tests, given their measured structures and orders, it had the measured easy direction for 16 and the anisotropy constant within a factor of two for 10, but another order can reverse its sign. r²SCAN has no unique form for spins that can tilt. On 60 random magnets with small cells, in the DFT code but with smearing, older PAW data and coarser k-meshes, the spin–orbit part in its multicollinear form, which we trust less, differed from the projected form's by a median of 21%, and had the other sign for 6."}, "notes": ["With so heavy an element, second variation can be a third off a self-consistent result.", "The anisotropy is for 0 K, and includes the dipolar energy. We haven't tested the orbital moments against measurements.", "The remaining notes are on the crystal's structure and ground state.", "r²SCAN puts the magnetic metals Cr, Fe and Co too low in energy beside many of their compounds, so one that has been made can seem unstable, most of all where that element is among its competing phases.", "r²SCAN can give a metal moments that are too large, or that the real one lacks, and can choose the wrong order."], "values": {"anisotropy_constant_MJ_per_m3": -3.19, "anisotropy_energy_meV_per_magnetic_atom": -0.4, "easy_plane_at_right_angles_to": "c", "direction_is_clear_of_the_k_point_error": true, "field_that_turns_it_out_of_the_plane_T": 9.8, "spin_magnetisation_T": 0.82, "orbital_moments_μB": {"spins along c": {"Mn": 0.04, "Fe": 0.061, "Co1": 0.049, "Co2": 0.029, "Ir": -0.021}, "spins along a": {"Mn": 0.042, "Fe": 0.046, "Co1": 0.038, "Co2": 0.044, "Ir": -0.041}}}, "structure": {"cell": {"a": 4.12, "c": 5.847}, "sites": [["Mn", "2g", 0, 0.5, 0.2414], ["Fe", "1a", 0, 0, 0], ["Co", "1b", 0.5, 0.5, 0], ["Co", "1d", 0, 0, 0.5], ["Ir", "1c", 0.5, 0.5, 0.5], ["Al", "2g", 0, 0.5, 0.7498]], "relaxed_in": "r²SCAN", "starting_structure": "a calculated one from the Open Quantum Materials Database"}, "ground_state": {"method": "r²SCAN", "program": "dft", "energy_above_hull_meV_per_atom": 129, "magnetic_order": "ferrimagnetic"}, "notes_on_the_results": {"notes": ["In the calculated order, spins are opposed in all of the Fe–Mn pairs at 2.50 Å and in none of the Co2–Mn pairs at 2.56 Å. An element's sites are numbered as they come in the structure. The real crystal's pattern can be another.", "Spin–orbit coupling is added to the collinear state by second variation. In r²SCAN the spin moments within atomic spheres are Mn 3.17, Fe −1.91, Co1 1.39, Co2 1.36, Ir 0.21, Al −0.04 μB. The magnetic atoms are taken to be those of Mn, Fe, Co1 and Co2.", "The spins lie in the plane at right angles to c. Along c they cost 0.396 meV per magnetic atom more, so K = −3.19 MJ/m³, to within about 0.15 from the k-points and how they are summed.", "In meV per magnetic atom, the energy along a less that along c is made of −0.41 from spin–orbit coupling in second variation with smearing, +0.01 from removing the smearing and +0.00 from the dipolar fields between the atoms (without a sample's shape). Half the change in each element's spin–orbit energy is Mn +0.02, Fe +0.06, Co −0.05, Ir −0.47, Al +0.00. That splits what two elements cause together equally between them, and would add up to the first part if second order were exact.", "Orbital moments are means over a site's atoms, projected on orthogonalised (Löwdin) atomic orbitals, in second variation, and positive where parallel to the atom's spin.", "As a magnet it has no easy axis, and so no magnetic hardness.", "The dipolar part is summed over the spin density of the run without spin–orbit coupling. It leaves out each atom's field on itself, taking an atom to be all the points that lie nearest to it.", "In its projected form, r²SCAN sees the spin density only along the direction that is being tested, so a tilt of the spins away from that direction has no exchange field. Symmetry lets the spins cant when they lie along some of these directions. The projected form leaves out the energy of that canting, which can exceed the whole anisotropy, and reverse its sign.", "The finest k-mesh has 4,536 points. The directions' energies are summed on it by tetrahedra, which have no smearing but converge more slowly with the k-mesh. The density, the spin and orbital moments and the elements' shares have a Gaussian smearing of 0.1 eV. The PAW data and the cutoff, of 627 eV, are the defaults of the DFT code."]}, "run_times": {"this_property": ["r²SCAN single point (8 atoms, 567 k-points, spin-polarised): 40 s on 4 vCPUs (Intel Xeon).", "NumPy and SciPy, dipolar sum over the spin density: 6 s on 4 vCPUs (Intel Xeon).", "r²SCAN single point with force-theorem magnetic anisotropy, continued from the converged state (8 atoms, 567 k-points, 4,536-point k-mesh for the non-self-consistent bands, spin-polarised): 6.3 min on 4 vCPUs (Intel Xeon).", "Together these used 28 vCPU-minutes."]}}